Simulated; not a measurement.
{"formula": "FeGa2Se4", "space_group": "I-4", "property": "electric field gradients and quadrupole couplings", "method": {"name": "r²SCAN", "program": "dft", "known_error": "In our tests on 74 crystals, none a known magnet or with a U, 83 quadrupole couplings lay typically 10% from the measured ones, but small ones can be far off, and in four salts with nearly degenerate d orbitals Fe's Mössbauer splittings were mostly 1.6 to 3 times too large."}, "notes": ["The gradients are for atoms at rest. Vzz is the tensor's principal value of largest size. A coupling is the size of eQVzz/h, for the isotope's tabulated quadrupole moment Q (Stone, IAEA, INDC(NDS)-0833, 2021). A site's number counts its element's sites in the structure's order.", "The gradients are those of the magnetic state, whose order, uneven filling of the orbitals or slight distortion can give a site a gradient or an asymmetry that the structure's symmetry forbids. Where it makes a site's atoms differ, the largest is given. An NQR line leaves out the hyperfine field of that order, which would split it.", "The remaining notes are on the crystal's structure and ground state.", "r²SCAN can choose the wrong magnetic order, or give one to a crystal that really has none."], "caution": "The crystal's structure or ground state is in some doubt; see the notes after the results.", "structure": {"cell": {"a": 5.649, "c": 10.729}, "sites": [["Fe", "2a", 0, 0, 0], ["Ga", "2b", 0, 0, 0.5], ["Ga", "2c", 0, 0.5, 0.25], ["Se", "8g", 0.2454, 0.2602, 0.8691]], "relaxed_in": "r²SCAN", "starting_structure": "a calculated one from the Alexandria database"}, "values": {"sites": {"Fe": {"Vzz_1e21_V_per_m2": -14.4, "asymmetry": 0.51}, "Ga1": {"Vzz_1e21_V_per_m2": 0.4, "asymmetry": 0.12, "Vzz_axis": "along c", "isotope": "69Ga", "quadrupole_coupling_size_MHz": 1.65, "highest_NQR_line_MHz": 0.824}, "Ga2": {"Vzz_1e21_V_per_m2": 0.47, "asymmetry": 0.46, "Vzz_axis": "along c", "isotope": "69Ga", "quadrupole_coupling_size_MHz": 1.93, "highest_NQR_line_MHz": 0.997}, "Se": {"Vzz_1e21_V_per_m2": -20.7, "asymmetry": 0.63}}}, "ground_state": {"method": "r²SCAN", "program": "dft", "energy_above_hull_meV_per_atom": 11, "magnetic_order": "antiferromagnetic"}, "notes_on_the_results": {"notes": ["By Löwdin's projections, Ga1's p orbital along the axis of Vzz holds 0.56 electrons, and the two across it 0.58 each on average; Ga2's p orbital along the axis of Vzz holds 0.59 electrons, and the two across it 0.58 each on average. These counts move charge from anions to cations, so they compare only between sites with like neighbours, and to about 0.03 electron. In our tests an imbalance of under 0.2 electron followed the gradient poorly.", "The remaining notes are on the crystal's structure and ground state.", "Another structure of this formula, one from the Materials Project in space group P-42m, lies 7 meV per atom below the crystal.", "Without a U, the gap in r²SCAN of a compound with moments on an open d shell can be several times too narrow."]}, "run_times": {"this_property": ["r²SCAN single point with electric field gradients (14 atoms, 128 k-points, spin-polarised): 2.8 min on 16 vCPUs (AMD EPYC).", "r²SCAN single point (14 atoms, 128 k-points, spin-polarised): 3.1 min on 16 vCPUs (AMD EPYC).", "Together these used 95 vCPU-minutes."]}}